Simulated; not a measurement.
{"formula": "PaCl5", "space_group": "C2/c", "property": "Seebeck coefficient against doping and temperature", "of": {"carriers": "electrons"}, "method": {"name": "Boltzmann equation at a constant relaxation time, on HSE06's bands with spin–orbit coupling, as our own script fitted them to its levels and r²SCAN's", "program": "The DFT code and BoltzTraP2 26.3.1", "known_error": "In our only tests with gaps over 1 eV in r²SCAN, on three oxides and TiCoSb, whose gaps reach 2.2 eV, it fell short of all 14 measured coefficients, typically by a third. Our checks add no k-points between the lines that a note describes, so a value can occasionally be off by several times what they show, above all where many bands cross near an edge, as in a supercell."}, "notes": ["Each mass is that of one parabolic band with as many electrons and the same conductivity or Seebeck coefficient.", "While one sign of carrier conducts, the coefficient depends on how the relaxation time changes with energy, and not on its length. The second set of values has scattering in proportion to the density of states, which in doped crystals missed measurements by more, nearly always falling short, and sometimes had the wrong sign.", "Doping only moves the Fermi level in the static crystal's bands, which is crude at 10²¹ per cm³. Phonon drag and polarons are left out, and whether the crystal can be so doped or so heated isn't calculated.", "The remaining notes are on the crystal's structure and ground state.", "Few compounds of Pa have been made, so a missing competing phase is likelier than usual.", "Where empty 5f levels set the gap, that in r²SCAN+rVV10 can be far narrower than a hybrid functional's, and we haven't tested it against measurement.", "With spin–orbit coupling a gap in r²SCAN+rVV10 is usually too narrow, so it needn't be nearer the real one than the gap without."], "caution": "Some of these results are doubtful; see the notes after them.", "values": {"net_doping_per_cm3": [1e+18, 1e+19, 1e+20, 1e+21], "seebeck_coefficient_microvolt_per_K": {"300 K": [-830, -632, -433, -228], "600 K": [-835, -636, -437, -234], "900 K": [-843, -645, -446, -244]}, "seebeck_coefficient_with_scattering_by_density_of_states_microvolt_per_K": {"300 K": [-842, -644, -445, -240], "600 K": [-837, -638, -440, -236], "900 K": [-843, -645, -446, -243]}, "seebeck_coefficient_by_axis_microvolt_per_K": {"best conducting": {"300 K": [-833, -634, -435, -230], "600 K": [-835, -637, -438, -234], "900 K": [-843, -644, -446, -243]}, "second": {"300 K": [-778, -580, -381, -179], "600 K": [null, null, null, null], "900 K": [null, null, null, null]}, "third": {"300 K": [null, null, null, null], "600 K": [-826, -628, -429, null], "900 K": [-841, -642, -444, -244]}}, "conductivity_over_relaxation_time_1e18_per_ohm_m_s": {"300 K": [0.0021, 0.021, 0.21, 2.1], "600 K": [0.0014, 0.014, 0.14, 1.4], "900 K": [0.001, 0.01, 0.1, 0.96]}, "conductivity_over_relaxation_time_by_axis_1e18_per_ohm_m_s": {"best conducting": {"300 K": [0.0059, 0.059, 0.59, 5.9], "600 K": [0.0041, 0.041, 0.41, 4.0], "900 K": [0.0029, 0.029, 0.29, 2.8]}, "second": {"300 K": [0.00017, 0.0017, 0.017, 0.15], "600 K": [null, null, null, null], "900 K": [null, null, null, null]}, "third": {"300 K": [null, null, null, null], "600 K": [9.1e-05, 0.00091, 0.009, 0.084], "900 K": [6.2e-05, 0.00062, 0.0061, 0.058]}}, "fermi_level_above_the_conduction_band_bottom_eV": {"300 K": [-0.21, -0.15, -0.09, -0.02], "600 K": [-0.44, -0.32, -0.2, -0.08], "900 K": [-0.69, -0.51, -0.33, -0.15]}, "conductivity_mass_in_electron_masses": {"300 K": [14, 14, 14, 14], "600 K": [20, 20, 20, 20], "900 K": [28, 28, 28, 29]}, "seebeck_mass_in_electron_masses": {"300 K": [14, 14, 13, 12], "600 K": [7.0, 7.0, 7.0, 6.4], "900 K": [5.0, 5.0, 5.0, 4.6]}, "highest_power_factor_over_relaxation_time_1e10_W_per_m_K2_s": {"300 K": 11, "600 K": 7.5, "900 K": 5.7}, "doping_at_that_power_factor_per_cm3": {"300 K": 1e+21, "600 K": 1e+21, "900 K": 1e+21}, "seebeck_coefficient_at_that_power_factor_microvolt_per_K": {"300 K": -228, "600 K": -234, "900 K": -244}, "gap_of_these_bands_eV": 3.6}, "structure": {"cell": {"a": 7.883, "b": 11.307, "c": 8.41, "beta": 106.9}, "sites": [["Pa", "4e", 0, 0.0727, 0.25], ["Cl", "4e", 0, 0.2939, 0.25], ["Cl", "8f", 0.0097, 0.131, 0.9374], ["Cl", "8f", 0.1717, 0.4326, 0.6573]], "relaxed_in": "r²SCAN+rVV10", "starting_structure": "a measured one from the Crystallography Open Database"}, "ground_state": {"method": "r²SCAN+rVV10", "program": "dft", "energy_above_hull_meV_per_atom": 0, "magnetic_order": "none"}, "notes_on_the_results": {"notes": ["Those differ slightly, which adds to the error of any difference between the runs, and can by itself fail a check.", "The electrons are so heavy that they may hop rather than move in bands, which the calculation assumes.", "The bands are r²SCAN's, corrected by a fit to HSE06's own levels at 42 k-points. Near the edges the fit misses a point that is left out of it by about 5 meV, on average.", "The bands have a gap of 3.60 eV, against a gap of 2.40 eV in r²SCAN with spin–orbit coupling. HSE06 places f bands only roughly, so these results would be unreliable if the narrow f bands of Pa lay near a band edge, which this calculation doesn't tell.", "Within 0.3 eV of their bottom, the conduction bands have minima at the zone-boundary point k = (0, 1, 0) (one valley, shared by 2 bands), at the zone-boundary point k = (0.5, 0.5, −0.5) (one valley, 0.13 eV higher) and at the zone-boundary point k = (0, 1, 0.5) (one valley, 0.14 eV higher). Here k is in the reciprocal axes of the conventional cell. Valleys with a barrier of under 15 meV between them count as one. Where two bands cross, the interpolation can make the crossing look like a valley.", "The electrons are so heavy that their band is probably the f band of Pa, so these values are unreliable.", "The sums count the calculated bands' states within 1.2 eV of the band edges, with BoltzTraP2's limit on the Fermi function's argument (fd._FD_XMAX) set to 60. For the second set, our script finds the mean squared velocity at each energy in bins of 0.005 meV, on up to eight randomly shifted k-meshes.", "BoltzTraP2 interpolated the bands from 616 k-points that symmetry leaves distinct, and misses further points near the edges by about 1 meV. The crystal's lattice planes lie up to 8.0 Å apart, so each k-point near a band edge was put on a line of 16 across the zone, at right angles to those planes. As a check, the sums were repeated with lines of half as many, and with a Fourier series that is smoother from one line to the next, each time with other random shifts. That changes the given tables of Seebeck coefficients and conductivities by 4% or less, with a coefficient's size taken as at least 86 μV/K and at most 500. Any that it changes by over 5%, or doesn't give, is null, as is an axis's coefficient wherever its conductivity is. So is any mass or power factor that rests on one, or itself changes by over 10%, or whose best doping isn't settled.", "The values without an axis are for grains of all orientations side by side. In so low a symmetry the axes are the conductivity's principal ones, which are found anew at each doping and temperature. It can conduct under 5% as well along the second and along the third as it does at best, so the coefficient there is of little use.", "The highest power factor is sought among the dopings of 10¹⁷ to 10²¹ per cm³ that give the coefficient the carriers' own sign, and leave the Fermi level within 0.5 eV of the gap. At 300, 600 and 900 K it is still rising at one of those limits."]}, "run_times": {"this_property": ["r²SCAN single point, 2 runs (12 atoms): 15 s (24 k-points) and 50 s (120 k-points) on 4 vCPUs (AMD EPYC).", "r²SCAN single point with band energies (12 atoms, 24 k-points, bands at 76 k-points): 17 s on 16 vCPUs (AMD EPYC).", "r²SCAN single point with band energies, 2 runs (12 atoms, 24 k-points): 22 s (bands at 33 k-points) and 26 s (bands at 30 k-points) on 4 vCPUs (AMD EPYC).", "r²SCAN+SOC single point with band energies, 4 runs (12 atoms, 24 k-points): from 11 s (bands at 6 k-points) to 29 s (bands at 61 k-points) on 16 vCPUs (AMD EPYC), summing to 75 s.", "Gaussian-process model of a hybrid's correction to the bands, 3 runs: 1 to 2 s each on 4 vCPUs (Intel Xeon), summing to 5 s.", "HSE06+SOC single point with band energies, 2 runs (12 atoms, 12 k-points, light settings): 13 min (bands at 16 k-points) and 18 min (bands at 20 k-points) on 16 vCPUs (AMD EPYC).", "r²SCAN+SOC single point with band energies, 5 runs (12 atoms, 24 k-points): from 4.3 min to 6.0 min (both of those: bands at 110 k-points) on 16 vCPUs (Intel Xeon), summing to 25 min.", "BoltzTraP2, band interpolation and Boltzmann transport, 3 runs (12 atoms, 27 bands): from 31 s (312 irreducible k-points) to 37 s (616 irreducible k-points) on 4 vCPUs (AMD EPYC), summing to 1.7 min.", "BoltzTraP2, band interpolation and search for valleys (12 atoms, 27 bands, 74 irreducible k-points): 3 s on 4 vCPUs (AMD EPYC).", "Together these used 16 vCPU-hours."]}}